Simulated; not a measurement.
{"formula": "BPO4", "space_group": "I-4", "property": "the electronic and static permittivities, Born charges and optical vibrations at Γ", "method": {"name": "the dielectric response, starting from the crystal as relaxed in HSEsol", "program": "our DFT code", "run_in": "HSEsol", "as_run": ["Our DFT code calculated the response to a field and the vibrations at Γ by perturbation theory in HSEsol, for the relaxed crystal."], "by_quantity": ["birefringence: HSEsol, of the electrons alone, at long wavelengths; in size", "refractive index: HSEsol, of the electrons alone, at long wavelengths"], "in_general": "Perturbation theory gives the electronic permittivity and, except in most magnets, the Born charges. Where it can't take the ground state's functional, another stands in. Harmonic vibrations give the ions' part. Against measurements, r²SCAN's electronic permittivity was typically 5% off (HSE06's 2%), at worst 31% high or 66% low, and the top frequency 3%. Across 120 crystals, r²SCAN's static permittivity was typically 4% off below 20, and 21% above. Our DFT code gives the electrons' response and force constants. A repeat uses VASP. Our own scripts take slopes where runs give only forces or Berry phases, impose symmetry and sum rules, find the modes, and apply Gonze and Lee's formulas."}, "notes": ["Our DFT code calculated the response to a field and the vibrations at Γ by perturbation theory in HSEsol, for the relaxed crystal."], "values": {"electronic_permittivity": 2.48, "static_permittivity": 4.6, "refractive_index": 1.575, "birefringence": 0.005, "lowest_optical_vibration_at_Γ_in_cm⁻¹": 232, "highest_vibration_at_Γ_without_the_longitudinal_shift_in_cm⁻¹": 1161, "highest_vibration_at_Γ_with_the_longitudinal_shift_in_cm⁻¹": 1313}, "structure": {"cell": {"a": 4.354, "c": 6.629}, "sites": [["B", "2a", 0, 0, 0], ["P", "2c", 0, 0.5, 0.25], ["O", "8g", 0.1346, 0.2413, 0.1231]], "relaxed_in": "HSEsol", "starting_structure": "a measured one from the Crystallography Open Database"}, "notes_on_the_results": {"notes": ["Electronic permittivity ε∞, with the ions held: 2.48 in the plane of a and b and 2.49 along c, with a mean of 2.48. Well below the gap and above the vibrations, the mean gives a refractive index of 1.575, and the birefringence is 0.005, with the higher index for a field along c.", "Born charges in e, as means over directions: B +2.77, P +3.79, O −1.64 (principal values −2.86, −1.09 and −0.97).", "Static permittivity, with the ions free and the cell held: 4.44 in the plane of a and b and 4.85 along c, with a mean of 4.57. Of the 2.09 that the ions add to the mean, 0.44 comes from the vibration at 1109 cm⁻¹ (kinetic energy 70% O and 30% P), 0.41 from that at 622 cm⁻¹ (57% O, 30% P and 13% B) and 0.38 from that at 960 cm⁻¹ (76% B and 14% O). The lowest vibration that adds 0.1 or more is at 545 cm⁻¹ (69% O and 28% P), and adds 0.32. The polar vibrations' mean frequency, weighted by what each adds and taken over inverse squares, is 763 cm⁻¹. That leaves out those under 545 cm⁻¹, which together add only 0.08.", "Optical vibrations at Γ, without the longitudinal shift, in cm⁻¹: 232* (×2), 461, 480, 545*, 602*, 622* (×2), 946*, 960* (×2), 1087*, 1109* (×2), 1161. Those marked * are infrared-active. The lowest one's kinetic energy is 98% O, and the highest one's 100% O. With the field that a long polar wave brings, the highest frequency in any direction is 1313 cm⁻¹, and that vibration's kinetic energy is 57% O, 24% P and 20% B."]}, "run_times": {"this_calculation": ["Our DFT code, HSEsol DFPT Γ-point phonons with their ground state (6 atoms, 6×6×6 k-mesh): 4.0 min on 16 vCPUs (AMD EPYC).", "Our DFT code, HSEsol single point (6 atoms, 4×4×4 k-mesh): 8 s on 16 vCPUs (Intel Xeon).", "Our DFT code, HSEsol DFPT permittivity and Born charges with their ground state (6 atoms, 4×4×4 k-mesh, 4×4×4 k-mesh for the field's response in a reduced basis, 8×8×8 k-mesh for the sum of the electric susceptibility, 3×3×3 k-mesh for the exact exchange in that response): 2.5 min on 16 vCPUs (Intel Xeon).", "Together these used 1.8 vCPU-hours."]}}